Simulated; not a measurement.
{"formula": "MgNb2O6", "space_group": "Pbcn", "property": "point defect", "of": {"defect": "Mg on Nb's site"}, "method": {"name": "r²SCAN supercell at one k-point, searched from several starting structures in PBEsol, relaxed in VASP, given its energies by single points in our DFT code, corrected for its size, and set against HSE06's band edges, with VASP's changes of energy in a larger supercell of 288 atoms", "program": "VASP 6.6.1 for the supercells' structures, with our DFT code for their energies, our DFT code for the band edges and the permittivity, and pydefect 0.10.1 for the correction", "known_error": "This sort of defect wasn't checked systematically, but donors' levels deeper than 0.1 eV were 0.4 eV from measured ones on average, and anion vacancies' 0.6 eV; formation energies were 0.5 eV off for Schottky and Frenkel pairs, nearly all in halides, and a like calculation of neutral oxygen vacancies was 0.8 eV off; those tests had no larger supercell. All those tests but the oxygen vacancies' had VASP's energies for the supercells, and not our DFT code's. The cells weren't relaxed again in our DFT code, which would usually change the energies only slightly. A capture's relaxation and emission peak are more sensitive to that."}, "notes": ["Charges from +3 to −3 were calculated, in a supercell of 144 atoms whose images lie 11.4 Å apart. There, at one mean-value k-point, away from Γ, VASP relaxed 73 defect structures with PBEsol, and then, with r²SCAN, the best at each charge that the defect held. A relaxation stops, often at its first step in the second functional, once it is predicted to gain under 4 meV more in the first or 8 meV in the second, and that gain is counted. One that runs out of steps may have up to 50 meV left. The size correction (after Kumagai and Oba) uses a static permittivity of 14 to 32 by axis.", "The remaining notes are on the crystal's structure and ground state.", "In a wide-gap oxide of Ti, V, Nb, Ta, Mo or W, the gap in r²SCAN is typically 0 to 15% below the measured edge of absorption, by our tests."], "caution": "Some of these results are doubtful; see the notes after them.", "structure": {"cell": {"a": 14.218, "b": 5.716, "c": 5.028}, "sites": [["Mg", "4c", 0, 0.1655, 0.25], ["Nb", "8d", 0.1597, 0.3161, 0.748], ["O", "8d", 0.0793, 0.1154, 0.5904], ["O", "8d", 0.0958, 0.3948, 0.0714], ["O", "8d", 0.2444, 0.375, 0.4202]], "relaxed_in": "r²SCAN", "starting_structure": "a measured one from the Crystallography Open Database"}, "values": {"host_band_gap_eV": 5.2, "stable_charges": [0, -1, -2, -3], "further_charges_may_be_stable": true, "transition_levels": [{"charges": "0/-1", "above_valence_band_eV": 1.66, "below_conduction_band_eV": 3.54}, {"charges": "-1/-2", "above_valence_band_eV": 1.69, "below_conduction_band_eV": 3.51}, {"charges": "-2/-3", "above_valence_band_eV": 2.66, "below_conduction_band_eV": 2.54}], "formation_energy_with_fermi_level_at_valence_band_top_eV": {"0": 4.44, "-1": 6.1, "-2": 7.79, "-3": 10.45}, "formation_energy_with_fermi_level_in_mid_gap_eV": 2.59, "growth_for_these_energies": {"favours_the_defect": "most", "chemical_potentials_from_elements_at_0_K_eV": {"Mg": -4.93, "Nb": -7.7}, "in_equilibrium_with": ["O₂ gas at 1000 K and 1 bar", "solid Mg₄Nb₂O₉ from the Materials Project"]}, "opposite_growth": {"chemical_potentials_from_elements_at_0_K_eV": {"Mg": -2.53, "Nb": -0.73}, "in_equilibrium_with": ["solid NbO₂ from the Materials Project"], "adds_to_formation_energy_eV": 4.58}, "unpaired_electrons": {"0": 1, "-1": 0, "-2": 1, "-3": 0}, "capture_of_a_carrier": {"charge_before": -3, "captures": "hole", "zero_phonon_line_eV": 2.66, "relaxation_energy_eV": null, "mean_phonon_energy_meV": null, "huang_rhys_factor": null, "classical_barrier_to_nonradiative_capture_eV": null, "emission_peak_if_radiative_eV": null, "emission_width_at_300_K_eV": null}}, "ground_state": {"method": "r²SCAN", "program": "our DFT code", "energy_above_hull_meV_per_atom": 0, "magnetic_order": "none"}, "notes_on_the_results": {"notes": ["Aligned by the mean electrostatic potential, HSE06's valence-band top lies 0.74 eV below r²SCAN's, and its conduction-band bottom 0.42 eV above r²SCAN's, whose gap is 4.05 eV with the supercell's settings. Unless it is said below, a deep level stays put while those edges move, so its depth changes by that edge's shift.", "The formation energies and levels are from single points in our DFT code with r²SCAN, at the same k-point, on the structures that VASP relaxed: the perfect cell's and the defect's at charges of +3, +2, +1, 0, −1, −2 and −3. The elements' energies are our DFT code's too, as the chemical potentials are. The structures, the spins, the orbitals that decide which states count, the changes in the larger supercell and the relaxation that follows a capture are VASP's. So are r²SCAN's own gap and band edges above, and the energy by which the perfect crystal traps a carrier, which therefore compares only roughly with the energies here.", "With r²SCAN, VASP also relaxed the states that are stable or nearly so in a larger supercell, of 288 atoms whose images lie 15.2 Å apart, and corrected them likewise. That changed their energies by +0.30 eV at +3, −0.07 eV at +2, +0.02 eV at +1, +0.01 eV at 0, −0.02 eV at −1, −0.09 eV at −2 and −0.11 eV at −3. The results include those changes, while the structures, the relaxation that follows a capture and any other state's energy are the first cell's. Counting from the valence-band top, the first cell alone gave (+3/+2) at 0.78 eV; (+2/+1) at 0.89 eV; (+1/0) at 1.37 eV; (0/−1) at 1.69 eV; (−1/−2) at 1.76 eV; (−2/−3) at 2.67 eV. Not all of that is settled. A still larger cell might move (+3/+2) by up to as much again, either way.", "At a charge of −3, it has 5 O at 2.02 to 2.16 Å, where Nb had 5 O at 1.80 to 2.08 Å. At a charge of −2, with one unpaired electron and 84% of the atoms' spin on one O, it has 6 O at 2.01 to 2.18 Å, where Nb had 6 O at 1.80 to 2.31 Å. At a charge of −1, it has 6 O at 1.95 to 2.24 Å, where Nb had 5 O at 1.80 to 2.08 Å, and lies 0.4 Å off the site, and one O atom has moved 1.1 Å off its site, and two O have formed a bond of 1.50 Å. At a charge of 0, with one unpaired electron and 79% of the atoms' spin on two O, it has 5 O at 1.91 to 2.04 Å, where Nb had 5 O at 1.80 to 2.08 Å (of which 1 O is now 2.33 Å away), and lies 0.5 Å off the site, and one O atom has moved 1.3 Å off its site, and two O have formed a bond of 1.37 Å. At a charge of +1, with two unpaired electrons and 80% of the atoms' spin on three O, it has 5 O at 1.90 to 2.10 Å, where Nb had 5 O at 1.80 to 2.08 Å (of which 1 O is now 2.45 Å away), and lies 0.5 Å off the site, and one O atom has moved 1.6 Å off its site, and two O have formed a bond of 1.36 Å.", "At a charge of −3 the defect can capture a hole from the valence-band top, which frees 2.66 eV. The energy that the atoms then give to phonons is uncertain, since before they move the captured carrier may lie partly in a band, so it isn't given, and nor is what follows from it. Any error in HSE06's gap passes into these energies. The hole is taken from its band's edge, though by this method it first traps itself in this crystal, by 0.61 eV, which would lower the zero-phonon line by as much.", "At a charge of +1, but for the move of the valence-band top to HSE06's, holes are bound hardly more deeply than in the perfect crystal, if at all, and may lie on the host. So that charge isn't counted. Whether a charge more positive than 0 is stable isn't known, since that turns on an energy that this method can't give.", "These numbers aren't settled, and are only for information. With the Fermi level at the valence-band top, the formation energy came out at 1.70 eV at a charge of +3, 2.11 eV at +2 and 3.09 eV at +1. Counted from the valence-band top, the runs put the level (+3/+2) at 0.42 eV, the level (+2/+1) at 0.97 eV and the level (+1/0) at 1.36 eV.", "O₂ is taken as no richer than at 1000 K and 1 bar, and all else is at 0 K. With the Fermi level less than 1.72 eV below the conduction-band bottom its energy is below zero, so it would form until it had pushed the Fermi level back.", "The charge −1 is stable by only 0.02 eV, which is within this method's error, so it may not be stable at all. Each charge's spin was chosen at a k-point that splits degenerate levels, and in PBEsol unless another came close there, so a higher one may be the true one. This Mg has no valence electron left to give once the defect's charge is −3, so at −1 the further holes are on the host's atoms. Only the nearest neighbours are listed, so longer bonds may be left out. In such a compound of Nb, HSE06's gap may be too wide as well as too narrow, and the levels' depths err with it. The edges' error also passes into the formation energies of charged states, and of those with a shallow or localised carrier."]}, "run_times": {"this_property": ["Our DFT code, r²SCAN single point (36 atoms, 24 k-points): 10 s on 4 vCPUs (AMD EPYC 9R45).", "Our DFT code, HSE06 single point with band energies (36 atoms, 18 k-points, bands at 6 k-points): 3.7 min on 16 vCPUs (AMD EPYC).", "Our DFT code, r²SCAN single point with band energies (36 atoms, 50 k-points, bands at 4 k-points): 7 s on 16 vCPUs (AMD EPYC).", "Our DFT code, r²SCAN DFPT Γ-point phonons, permittivity and Born charges with their ground state (36 atoms, 24 k-points, further k-points of its own for the field's response): 1.8 min on 16 vCPUs (Intel Xeon).", "pydefect, finite-size charge corrections, 86 runs: 2 to 4 s each on 4 vCPUs, summing to 3.8 min.", "Our DFT code, r²SCAN single point, 8 runs (144 atoms, 1 k-point): from 99 s to 9.2 min (both of those: spin-polarised, charged cell) on 4 vCPUs (Intel Xeon), summing to 40 min.", "Its runs, timed or not, include those on the perfect crystal, and any on an element, but not those behind its hull of competing phases."]}}